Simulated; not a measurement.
{"film": "amorphous In–Ga–Zn oxide (In:Ga:Zn = 2:3:1)", "defect": "one added H", "method": "Plane-wave PAW DFT in VASP 6.6.1, with the potentials In_d, Ga_d_GW, Zn, O and H, at 450 eV, in a periodic amorphous cell of about 72 metal atoms, made self-consistent at the one k-point (¼, ¼, ¼). Each run begins with a rough one in PBEsol, which in a charged cell gives a BRMIX warning, as it starts from neutral atoms. Every run is a single point at a structure that r²SCAN relaxed in our DFT code, in a cell that a learned potential had quenched. A defect's structure is a minimum from a search about one site. It needn't be the lowest there, nor its charge the stable one. The cell has one defect for about 100 O, and a uniform background cancels any charge. Its O are matched to the perfect film's by the least movement, which also names any vacant site, and a distance from the defect is from the nearest of that site and its H. r²SCAN and LAK are meta-GGAs, and HSE06 is a screened hybrid. A quadrupole coupling, as NMR sees it, is C_Q = eQV_zz/h, where V_zz is the largest principal value in size of the electric field gradient at the nucleus, with the atoms at rest and no spin. η is that tensor's asymmetry, from 0 to 1, and near 1 the sign of C_Q means little. Q is 2.85783 for ²H, −25.58 for ¹⁷O, 772 for ¹¹⁵In, 107 for ⁷¹Ga and 122 for ⁶⁷Zn, in mb (Pyykkö, Mol. Phys. 116, 1328, 2018), the last good to 8%. The cores are frozen, so their polarisation is left out. The atoms described are any H, any hydroxyl's O, the nearest metal to any H on metal and, where electrons are trapped, the nearby metal or pair of metals whose spheres gain most s electrons in r²SCAN. Beside an H, those must also match the metals that hold the electrons in our DFT code. If that leaves no O or no metal, the most changed one is added, which is that within 4 Å whose 1s level the defect moves most, up or down. In, Ga and Zn count as bonded to O within 2.65, 2.35 and 2.5 Å, and to H within 2.45, 2.2 and 2.25, and H to O within 1.3.", "film's_making": "The film is modelled by 8 cubic, periodic and stoichiometric cells of 174 atoms, with no surface and no hydrogen of their own. A learned potential cooled each from a melt, at 10 K/ps from 1,900 to 700 K, at no pressure. r²SCAN relaxed the cells to zero pressure, though a cube keeps a shear stress of about 1 GPa, and aged them: it put a vacancy (neutral, and +2) or a proton at each O, or a hydride beside each metal atom, relaxed, undid that and relaxed again, and kept any form that was over 0.04 eV lower with no O–O or metal–metal bond. A wider search can still find lower ones. A sputtered or ALD film isn't made so, and its structure may differ.", "known_errors": "Against PySCF's r²SCAN with all electrons in 11 small molecules, the gradients at In, Ga and Zn were on average 10 to 12% too small with the usual potentials, and 2 to 4% with semicore ones, which free the next s and p shells. With either they were about 4% too small at O, and 3% too large at H. In four cells of amorphous InGaZnO₄, semicore potentials raised In's by 10%, Ga's by 9% and Zn's by 4%. No value here is corrected for that. In five defects' cells with the usual potentials, a cutoff of 600 eV or four k-points moved an element's in r²SCAN by under 1% on average. No larger cell was tried, and no second code has repeated a film.", "lab_check": "Against seven measured couplings of Zn, Ga and O in crystalline oxides and hydroxides, r²SCAN's median miss was 20%, which misses our bar of 15%, LAK's 20% and HSE06's 18%. r²SCAN's were 20 to 26% too small at three Ga, 43% at the one Zn, and up to 17% too large at three O. With semicore potentials, which we tried afterwards, its median miss was 18%. We found none at In or H, or in a film.", "series": "Quadrupole couplings: added H atoms in amorphous In–Ga–Zn oxide (In:Ga:Zn = 2:3:1)", "cell": {"name": "cell 8, site 164", "atoms_with_no_defect": "In24 Ga36 Zn12 O102", "side_Å": 12.92, "film's_density_g/cm³": 5.81}, "charge": "−1", "hydrogen_is": "a hydroxyl", "atoms_within_4_Å_of_the_defect_or_described_below,_by_their_numbers_in_this_cell,_xyz_in_Å": "H 174: 0.00 0.00 0.00; O 91: 0.88 0.42 0.00; Ga 40: 0.64 1.42 -1.92; O 138: -1.00 0.58 -2.18; O 113: -2.18 -0.46 1.21; In 13: 2.31 -1.09 -0.75; O 74: 0.72 -2.42 -1.00; Ga 43: -0.97 -1.15 2.43; O 116: -1.93 2.15 0.04; In 7: 1.44 1.07 2.29; O 135: 0.78 -1.66 2.32; O 164: 1.60 -0.03 -2.55; O 163: -0.58 0.80 2.85; Ga 30: -2.54 1.12 -1.45; O 115: 0.40 3.04 -0.98; Ga 54: -2.63 -1.87 0.04; Zn 60: -0.79 -1.24 -2.87; Zn 67: 0.21 -3.45 0.49; O 83: -1.96 -2.38 -1.66; In 6: -2.47 1.61 1.97; O 173: -1.48 -2.96 1.30; O 120: -3.69 -0.25 -0.89; Ga 57: -1.00 3.79 0.17; In 3: 3.93 1.38 1.16", "about_this_form": ["Its H is bonded as at charge +1, and metals nearby trap the two further electrons. Except in Ga-rich films with no In, such forms nearly always lie over their site's form at +1 in HSE06, even with the Fermi level at the conduction edge."], "nuclei": [{"nucleus": "²H of atom 174", "is": "a hydroxyl's H", "neighbours_(and_how_many_O_each_metal_has)": "nearest O at 0.971 and 2.47 Å; its O has Ga at 2.18 Å (5 O), In at 2.21 Å (6 O), In at 2.45 Å (4 O)", "C_Q_MHz": {"r²SCAN": 0.291, "LAK": 0.292, "HSE06": 0.293}, "η": {"r²SCAN": 0.02, "LAK": 0.02, "HSE06": 0.01}}, {"nucleus": "¹⁷O of atom 91", "is": "a hydroxyl's O", "neighbours_(and_how_many_O_each_metal_has)": "Ga at 2.18 Å (5 O), In at 2.21 Å (6 O), In at 2.45 Å (4 O); H at 0.971 Å", "from_the_defect_Å": 0.97, "in_the_perfect_film": "In at 2.01 Å (5 O), In at 2.12 Å (5 O), In at 2.16 Å (6 O)", "moved_from_there_Å": 1.45, "in_the_perfect_film_in_r²SCAN": {"C_Q_MHz": 4.44, "η": 0.88}, "C_Q_MHz": {"r²SCAN": -6.31, "LAK": -6.69, "HSE06": -6.29}, "η": {"r²SCAN": 0.08, "LAK": 0.1, "HSE06": 0.1}}, {"nucleus": "¹¹⁵In of atom 7", "is": "a metal with a share of the trapped electrons", "neighbours": "O at 2.12, 2.19, 2.23 and 2.45 Å; nearest metal In at 2.75 Å", "from_the_defect_Å": 2.91, "in_the_perfect_film": "O at 2.01, 2.06, 2.08, 2.16 and 2.58 Å; nearest metal Zn at 2.79 Å", "moved_from_there_Å": 0.28, "s_electrons_gained_in_r²SCAN": 0.13, "in_the_perfect_film_in_r²SCAN": {"C_Q_MHz": -288, "η": 0.52}, "C_Q_MHz": {"r²SCAN": -392, "LAK": -405, "HSE06": -418}, "η": {"r²SCAN": 0.45, "LAK": 0.42, "HSE06": 0.43}}, {"nucleus": "¹¹⁵In of atom 3", "is": "a metal with a share of the trapped electrons", "neighbours": "O at 2.11, 2.14, 2.16 and 2.24 Å; nearest metal In at 2.75 Å", "from_the_defect_Å": 4.32, "in_the_perfect_film": "O at 2.09, 2.09, 2.12, 2.13 and 2.17 Å; nearest metal Ga at 3.13 Å", "moved_from_there_Å": 0.24, "s_electrons_gained_in_r²SCAN": 0.11, "in_the_perfect_film_in_r²SCAN": {"C_Q_MHz": 123, "η": 0.67}, "C_Q_MHz": {"r²SCAN": -123, "LAK": -133, "HSE06": -136}, "η": {"r²SCAN": 0.81, "LAK": 0.78, "HSE06": 0.8}}], "other_atoms_within_4_Å": {"columns": "the atom (and its neighbours), its distance from the defect in Å, C_Q in MHz in the perfect film in r²SCAN, the same here in r²SCAN, LAK and HSE06, and η here in r²SCAN", "rows": ["Ga 40 (5 O, was 4 O) 2.47 33.6 27.8 28.0 28.6 0.74", "O 138 (Ga2Zn) 2.47 4.92 4.83 4.52 5.00 0.59", "O 113 (InGa2) 2.54 4.53 4.22 3.91 4.47 0.58", "In 13 (6 O) 2.66 -146 -184 -184 -195 0.60", "O 74 (InGaZn) 2.72 4.64 4.15 3.92 4.31 0.59", "Ga 43 (5 O) 2.85 -25.7 -26.1 -26.2 -27.1 0.52", "O 116 (InGa2Zn) 2.89 4.19 4.08 3.85 4.22 0.66", "O 135 (Ga2, was InGa2) 2.96 4.75 4.59 4.43 4.72 0.71", "O 164 (In2Ga) 3.01 5.29 -4.24 -4.02 -4.40 0.91", "O 163 (In2GaZn) 3.02 -1.72 -1.28 -1.12 -1.50 0.56", "Ga 30 (4 O) 3.13 16.5 20.0 20.1 20.8 0.65", "O 115 (InGa2) 3.21 4.91 4.59 4.36 4.75 0.35", "Ga 54 (5 O) 3.22 13.9 13.7 14.0 14.3 0.87", "Zn 60 (4 O) 3.23 19.2 19.0 19.4 19.3 0.13", "Zn 67 (4 O) 3.49 23.2 22.3 22.7 22.8 0.53", "O 83 (Ga2Zn) 3.50 5.96 6.15 5.89 6.31 0.56", "In 6 (6 O) 3.55 -276 -310 -307 -325 0.54", "O 173 (InGa2Zn) 3.56 -2.90 -3.09 -2.91 -3.27 0.30", "O 120 (InGa2Zn) 3.80 3.16 3.10 3.04 3.18 0.58", "Ga 57 (5 O) 3.93 22.2 20.8 20.9 21.3 0.71"]}, "run_times": ["r²SCAN ground state, with core levels and field gradients, in VASP, 2 runs (174 to 175 atoms): 665 to 685 s each on 16 vCPUs (AMD EPYC, Intel Xeon).", "LAK ground state, with core levels and field gradients, in VASP (175 atoms): 777 s on 16 vCPUs (AMD EPYC).", "HSE06 ground state, with core levels and field gradients, in VASP (175 atoms): 3,547 s on 16 vCPUs (AMD EPYC)."]}